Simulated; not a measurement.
{"formula": "Ti3Nb", "space_group": "P6_3/mmc", "property": "plasma frequency and Fermi velocity", "method": {"name": "r²SCAN", "program": "The DFT code and BoltzTraP2 26.3.1", "known_error": "In our tests on 28 metals, its plasma frequencies missed the measured ones by 13% in the median and were mostly too high, most of all in the magnets Fe and FeSn, at 1.7 and 2.6 times the measured."}, "notes": ["BoltzTraP2 interpolated the bands from 300 irreducible k-points. The sums over the Fermi surface are at 300 K, without spin–orbit coupling. The plasma frequency is Drude's, unscreened. All electrons are taken to have one mean free path λ, which isn't calculated. Correlations that make electrons heavier are left out."], "caution": "The crystal's structure or ground state is in some doubt; see the notes after the results.", "structure": {"cell": {"a": 5.835, "c": 4.76}, "sites": [["Ti", "6h", 0.8338, 0.6676, 0.25], ["Nb", "2c", "1/3", "2/3", 0.25]], "relaxed_in": "r²SCAN", "starting_structure": "a calculated one from the Open Quantum Materials Database"}, "values": {"plasma_frequency_eV": 4.05, "rms_fermi_velocity_1e5_m_per_s": 2.54, "resistivity_times_mean_free_path_1e-16_ohm_m2": 8.38, "lowest_plasma_frequency_eV": 4.02, "highest_plasma_frequency_eV": 4.12, "resistivity_times_mean_free_path_along_best_axis_1e-16_ohm_m2": 7.39, "resistivity_times_mean_free_path_along_worst_axis_1e-16_ohm_m2": 8.99}, "ground_state": {"method": "r²SCAN", "program": "dft", "energy_above_hull_meV_per_atom": 94, "magnetic_order": "none"}, "notes_on_the_results": {"notes": ["The plasma frequency is 4.02 eV in the ab plane and 4.12 along c, with a root mean square of 4.05. On their own k-mesh, these sums have 1.70 states per eV and atom at the Fermi level.", "The resistivity times λ is 8.99 × 10⁻¹⁶ Ω m² in the ab plane and 7.39 along c, with a harmonic mean of 8.38.", "The remaining notes are on the crystal's structure and ground state.", "Another structure of this formula, one from the Materials Project in space group Amm2, lies 26 meV per atom below the crystal."]}, "run_times": {"this_property": ["r²SCAN single point with band energies, 2 runs (8 atoms, 392 k-points): 21 s (bands at 60 k-points) and 23 s (bands at 128 k-points) on 4 vCPUs (Intel Xeon).", "r²SCAN single point with band energies, 3 runs (8 atoms, 392 k-points): from 7 s to 15 s (both of those: bands at 320 k-points) on 16 vCPUs, summing to 33 s.", "BoltzTraP2, band interpolation and Boltzmann transport, 3 runs (8 atoms, 12 bands): from 4 s (60 irreducible k-points) to 7 s (300 irreducible k-points) on 4 vCPUs (AMD EPYC), summing to 16 s.", "Together these used 13 vCPU-minutes."]}}